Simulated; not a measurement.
{"formula": "AgTeSe2", "space_group": "I4mm", "property": "plasma frequency and Fermi velocity", "method": {"name": "r²SCAN", "program": "The DFT code and BoltzTraP2 26.3.1", "known_error": "In our tests on 28 metals, its plasma frequencies missed the measured ones by 13% in the median and were mostly too high, most of all in the magnets Fe and FeSn, at 1.7 and 2.6 times the measured."}, "notes": ["BoltzTraP2 interpolated the bands from 3434 irreducible k-points. The sums over the Fermi surface are at 300 K, without spin–orbit coupling. The plasma frequency is Drude's, unscreened. All electrons are taken to have one mean free path λ, which isn't calculated. Correlations that make electrons heavier are left out."], "caution": "The crystal's structure or ground state is in some doubt; see the notes after the results.", "values": {"plasma_frequency_eV": 5.88, "rms_fermi_velocity_1e5_m_per_s": 10.1, "resistivity_times_mean_free_path_1e-16_ohm_m2": 18.3, "lowest_plasma_frequency_eV": 0.56, "highest_plasma_frequency_eV": 7.19, "resistivity_times_mean_free_path_along_best_axis_1e-16_ohm_m2": 12.3, "resistivity_times_mean_free_path_along_worst_axis_1e-16_ohm_m2": null}, "structure": {"cell": {"a": 4.113, "c": 11.483}, "sites": [["Ag", "2a", 0, 0, 0], ["Te", "2a", 0, 0, 0.2616], ["Se", "2a", 0, 0, 0.4917], ["Se", "2a", 0, 0, 0.7546]], "relaxed_in": "r²SCAN", "starting_structure": "a calculated one from the Alexandria database"}, "ground_state": {"method": "r²SCAN", "program": "dft", "energy_above_hull_meV_per_atom": 69, "magnetic_order": "none"}, "notes_on_the_results": {"notes": ["The plasma frequency is 7.19 eV in the ab plane and 0.56 along c, with a root mean square of 5.88. On their own k-mesh, these sums have 0.32 states per eV and atom at the Fermi level.", "The resistivity times λ is 12.3 × 10⁻¹⁶ Ω m² in the ab plane and 1000 along c, with a harmonic mean of 18.3. A product of over 999 isn't given as a value, since it is only rough, and the k-mesh's noise can make it far too low.", "The remaining notes are on the crystal's structure and ground state.", "The crystal's relaxation began in space group Imm2 with 4 atoms in the primitive cell, and ended within 0.03 Å of the higher symmetry of space group I4mm.", "Another structure of this formula, one from Alexandria in space group P4/mmm, lies 19 meV per atom below the crystal."]}, "run_times": {"this_property": ["r²SCAN single point with band energies, 7 runs (4 atoms, 512 k-points): from 14 s (bands at 87 k-points) to 71 s (bands at 320 k-points) on 4 vCPUs (Intel Xeon), summing to 5.5 min.", "r²SCAN single point with band energies, 3 runs (4 atoms, 512 k-points): from 34 s (bands at 1,717 k-points) to 57 s (bands at 1,237 k-points) on 16 vCPUs (Intel Xeon), summing to 2.1 min.", "BoltzTraP2, band interpolation and Boltzmann transport, 4 runs (4 atoms, 3 bands): from 8 s (87 irreducible k-points) to 19 s (1,237 irreducible k-points) on 4 vCPUs (AMD EPYC), summing to 48 s.", "BoltzTraP2, band interpolation and Boltzmann transport (4 atoms, 3 bands, 3,434 irreducible k-points): 52 s on 32 vCPUs (Intel Xeon).", "Together these used 87 vCPU-minutes."]}}